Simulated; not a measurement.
{"formula": "V2O5", "space_group": "Cc", "property": "point defect", "of": {"defect": "Mn on V's site", "site": ["V", "4a", 0, 0.1266, 0]}, "method": {"name": "r²SCAN supercell at one k-point, searched from several starting structures in PBEsol, relaxed in VASP, given its energies by single points in our DFT code, corrected for its size, and set against HSE06's band edges", "program": "VASP 6.6.1 for the supercells' structures, with our DFT code for their energies, our DFT code for the band edges and the permittivity, and pydefect 0.10.1 for the correction", "known_error": "Twenty-nine levels of Ti to Cu, nearly all in tetrahedral semiconductors, were 0.2 eV from measured ones on average, but both in gaps of over 3.5 eV were 0.8 too high; formation energies were 0.5 eV off for Schottky and Frenkel pairs, nearly all in halides, and a like calculation of neutral oxygen vacancies was 0.8 eV off. All those tests but the oxygen vacancies' had VASP's energies for the supercells, and not our DFT code's. The cells weren't relaxed again in our DFT code, which would usually change the energies only slightly. A capture's relaxation and emission peak are more sensitive to that."}, "notes": ["Where Mn has a partly filled d or f shell, its levels are less sure, since r²SCAN misplaces such a shell.", "The remaining notes are on the crystal's structure and ground state.", "The gap in r²SCAN is typically 20 to 30% too narrow, by our tests."], "caution": "Some of these results are doubtful; see the notes after them.", "structure": {"cell": {"a": 7.603, "b": 7.31, "c": 7.568, "beta": 116.41}, "sites": [["V", "4a", 0, 0.1266, 0], ["V", "4a", 0.2024, 0.2708, 0.7061], ["O", "4a", 0.1191, 0.2632, 0.9038], ["O", "4a", 0.1623, -0.0197, 0.1732], ["O", "4a", 0.3306, 0.5039, 0.3222], ["O", "4a", 0.3906, 0.245, 0.6119], ["O", "4a", 0.5167, 0.1575, 0.0203]], "relaxed_in": "r²SCAN", "starting_structure": "a calculated one from the Open Quantum Materials Database"}, "values": {"host_band_gap_eV": 2.98, "stable_charges": [2, 1, 0, -1, -2], "transition_levels": [{"charges": "+2/+1", "above_valence_band_eV": 1.59, "below_conduction_band_eV": 1.39}, {"charges": "+1/0", "above_valence_band_eV": 1.75, "below_conduction_band_eV": 1.23}, {"charges": "0/-1", "above_valence_band_eV": 2.41, "below_conduction_band_eV": 0.56}, {"charges": "-1/-2", "above_valence_band_eV": 2.5, "below_conduction_band_eV": 0.48}], "formation_energy_with_fermi_level_at_valence_band_top_eV": {"+2": -1.39, "+1": 0.2, "0": 1.95, "-1": 4.36, "-2": 6.86}, "formation_energy_with_fermi_level_in_mid_gap_eV": 1.59, "growth_for_these_energies": {"favours_the_defect": "most", "chemical_potentials_from_elements_at_0_K_eV": {"Mn": -3.83, "V": -5.87}, "in_equilibrium_with": ["O₂ gas at 1000 K and 1 bar", "solid MnO₂ from the Materials Project"]}, "unpaired_electrons": {"+2": 0, "+1": 1, "0": 2, "-1": 3, "-2": 4}, "capture_of_a_carrier": {"charge_before": 1, "captures": "hole", "zero_phonon_line_eV": 1.59, "relaxation_energy_eV": 0.81, "mean_phonon_energy_meV": 78, "huang_rhys_factor": 10.4, "classical_barrier_to_nonradiative_capture_eV": 0.19, "emission_peak_if_radiative_eV": 0.78, "emission_width_at_300_K_eV": 0.62}}, "ground_state": {"method": "r²SCAN", "program": "our DFT code", "energy_above_hull_meV_per_atom": 15, "magnetic_order": "none"}, "notes_on_the_results": {"notes": ["Charges from +2 to −2 were calculated, in a supercell of 70 atoms whose images lie 10.5 Å apart. There, at one mean-value k-point, away from Γ, VASP relaxed 26 defect structures with PBEsol, and then, with r²SCAN, the best at each charge that the defect held. A relaxation stops, often at its first step in the second functional, once it is predicted to gain under 4 meV more in the first or 8 meV in the second, and that gain is counted. One that runs out of steps may have up to 50 meV left. The size correction (after Kumagai and Oba) uses a static permittivity of 16 to 34 by axis. Of two sites it is on the one that is lowest at a charge of +2, by 1.50 eV in PBEsol. Its other charges were started only there, and on another site its levels may differ.", "Aligned by the mean electrostatic potential, HSE06's valence-band top lies 0.62 eV below r²SCAN's, and its conduction-band bottom 0.49 eV above r²SCAN's, whose gap is 1.86 eV with the supercell's settings. Unless it is said below, a deep level stays put while those edges move, so its depth changes by that edge's shift.", "The formation energies and levels are from single points in our DFT code with r²SCAN, at the same k-point, on the structures that VASP relaxed: the perfect cell's and the defect's at charges of +2, +1, 0, −1 and −2. The elements' energies are our DFT code's too, as the chemical potentials are. The structures, the spins, the orbitals that decide which states count and the relaxation that follows a capture are VASP's. So are r²SCAN's own gap and band edges above, and the energy by which the perfect crystal traps a carrier, which therefore compares only roughly with the energies here.", "At a charge of +2, it has 4 O at 1.61 Å, where V had 4 O at 1.68 to 1.72 Å. At a charge of +1, with one unpaired electron and 79% of the atoms' spin on one Mn, it has 4 O at 1.65 Å, where V had 4 O at 1.68 to 1.72 Å. At a charge of 0, with two unpaired electrons and 79% of the atoms' spin on one Mn, it has 4 O at 1.68 Å, where V had 4 O at 1.68 to 1.72 Å. At a charge of −1, with three unpaired electrons and 74% of the atoms' spin on one Mn, it has 4 O at 1.71 to 1.76 Å, where V had 4 O at 1.68 to 1.72 Å. At a charge of −2, with four unpaired electrons and 72% of the atoms' spin on one Mn, it has 4 O at 1.77 to 1.82 Å, where V had 4 O at 1.68 to 1.72 Å.", "At a charge of +1 the defect can capture a hole from the valence-band top, which frees 1.59 eV. The atoms then move, by 1.9 amu^½ Å in mass-weighted distance, and give 0.81 eV to phonons, so the emission peaks at 0.78 eV. Of that relaxation, 0.32 eV is the correction for the cell's size, mostly for the ions' polarisation beyond it. The motion and its forces are only those within the cell. By the forces that set off that motion, the phonons' mean energy is 78 meV, and so the Huang–Rhys factor is 10. That makes the band 0.59 eV wide at half its height in the cold, and 0.62 eV at 300 K. The two states' parabolas cross 0.19 eV up, which is the classical barrier to capture without light. Any error in HSE06's gap passes into these energies. Stiff modes rule the phonons' mean energy, so the Huang–Rhys factor is a lower bound. This isn't the light of a transition within Mn's own d or f shells, which wasn't calculated. The hole is taken from its band's edge, though by this method it first traps itself in this crystal, by 0.35 eV, which would lower the zero-phonon line by as much. In our tests in GaN, this method's emission peaks were 0.15 to 0.9 eV too low.", "O₂ is taken as no richer than at 1000 K and 1 bar, and all else is at 0 K. With the Fermi level less than 0.69 eV above the valence-band top its energy is below zero, so it would form until it had pushed the Fermi level back.", "The level (−1/−2) lies inside r²SCAN's own conduction band, and would leave the gap if it moved with that edge to HSE06's. The charges +1 and −1 are stable by 0.08 eV at most, which is within this method's error, so they may not all be stable. Only the nearest neighbours are listed, so longer bonds may be left out. In such a compound of V, HSE06's gap may be too wide as well as too narrow, and the levels' depths err with it. The edges' error also passes into the formation energies of charged states, and of those with a shallow or localised carrier.", "The remaining notes are on the crystal's structure and ground state.", "The crystal lies 15 meV per atom above another structure of this formula, one from our own calculations in space group P4/n."]}, "run_times": {"this_property": ["Our DFT code, r²SCAN single point (14 atoms, 63 k-points): 11 s on 4 vCPUs (AMD EPYC).", "Our DFT code, HSE06 single point with band energies (14 atoms, 63 k-points, bands at 2 k-points): 73 s on 16 vCPUs (AMD EPYC).", "Our DFT code, r²SCAN single point with band energies (14 atoms, 96 k-points, bands at 4 k-points): 15 s on 4 vCPUs (AMD EPYC).", "Our DFT code, r²SCAN DFPT Γ-point phonons, permittivity and Born charges with their ground state (14 atoms, 100 k-points, further k-points of its own for the field's response): 50 s on 16 vCPUs (AMD EPYC).", "pydefect, finite-size charge corrections, 28 runs: 2 to 4 s each on 4 vCPUs, summing to 77 s.", "Our DFT code, r²SCAN single point, 6 runs (70 atoms, 1 k-point): from 27 s to 63 s (spin-polarised, charged cell) on 4 vCPUs (Intel Xeon), summing to 3.8 min.", "Its runs, timed or not, include those on the perfect crystal, and any on an element, but not those behind its hull of competing phases."]}}